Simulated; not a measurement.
{"step": "CF2CO* → CFCO* + F*", "face": "Ru(0001)", "about": "Part of a network of reactions for the thermal atomic layer deposition of Ru on itself. The slab was cut from the crystal at rev-vdW-DF2's lattice (a = 2.711, c = 4.276 Å), and is 6.4 Å thick, with its lowest 50% of atoms held. In rev-vdW-DF2's tests of this slab with Cl, CO and an adatom, a finer k-mesh than the energies' moved an energy of adsorption by up to 0.01 eV (0.5%), a wider cell (where the site was the same) by 0.01 eV (0.6%), and more held layers by 0.07 eV (3.3%), where the percentages are of those energies' mean size.", "method": "Plane-wave PAW DFT in our DFT code. rev-vdW-DF2 made the structures and vibrations, from starts that learned potentials proposed, and r²SCAN+rVV10, optB88-vdW and RPBE are single points on those structures. optB88-vdW is close kin to rev-vdW-DF2, so their agreement shows little, and RPBE has no dispersion, so it binds large fragments too weakly. A star marks what is adsorbed. Each fragment is alone in its cell on a clean face, where a film that grows is crowded and rough. Energies are electronic, with no zero-point energy unless they say so. The slab is Ru64, with its lowest 32 atoms held, in a cell of 1.02 nm² by 22.5 Å, with a dipole correction. Its k-mesh is 2×2 shifted for structures and 3×3 shifted for energies, which are extrapolated from a Gaussian smearing of 0.2 eV. Each energy had a search for lower electronic states. rev-vdW-DF2's also tested for a magnet, and the other methods have spin only where it found one. Wavenumbers are with the slab held still, so by the reduced mass the stretch of a bond to one of its atoms is too low, by up to about half where that atom is much the lighter. Reactants and products are each at their lowest found, and apart, from runs that aren't among those timed here. Free molecules and solids were relaxed in rev-vdW-DF2 too, in cells and meshes of their own, and each method has one cutoff for them and the slab. Atoms count as bonded within 1.22 times the sum of their covalent radii plus 0.1 Å, and hollows of different stacking aren't told apart.", "search": "The learned potential PET-MAD began 18 scans and 40 guesses with the bonds half made, and refined the lowest, which it also tried at 24 other places. Another learned potential climbed from 32 copies of the lowest tops. DFT tried 2 of the lowest paths, and a lower one may exist. Moves between sites and conformers are taken to be faster than the step. One calculator jumped between all these structures, which is the likely cause of any warning on its trajectory's energy.", "known_errors": ["Against 15 barriers of small molecules on Ru, Rh, Ir and NiAl, derived from measurements (three are those of functionals that match molecular beams, one of them RPBE), the mean absolute error was 0.41 eV (46% of the mean size) in rev-vdW-DF2, 0.50 (55%) in r²SCAN+rVV10, 0.35 (39%) in optB88-vdW and 0.16 (18%) in RPBE. On average rev-vdW-DF2 put the 7 from the gas 0.56 eV (77%) too low, the 5 splittings on the surface 0.29 eV (31%) too low and the 3 recombinations 0.28 eV (22%) too high. In rev-vdW-DF2, 29 differences between them of over 0.2 eV (0.87 on average) were 58% off, and 86% had the right sign. So rev-vdW-DF2 missed our pass mark (0.2 eV and 25%, with differences under 50% off and 85% right in sign). RPBE met it. Trends between faces are barely tested. No measured case had a halogen, a precursor or a large ligand, or was on Mo or a silicide.", "A random 162 steps were searched again on PET-MAD alone, about three times as hard and from another seed. In rev-vdW-DF2 its top was over 0.1 eV lower (about 14% of a typical barrier) in 24, and that much higher in 11. Only 10 of the lower ones were converged saddles that lead to the products, and those were at most 0.5 eV lower.", "As a test of the program alone, VASP made r²SCAN+rVV10 single points on the same structures for 1099 steps of smaller fragments without spin. Its barriers differed from our DFT code's by a mean 0.004 eV (0.6% of their mean size), and by at most 0.03."], "outcome": "The top is a saddle that was converged on DFT's forces, with a negative curvature along its mode. DFT relaxations from its two sides gave the structures before and after it. Those could stop at 0.05 eV/Å, so either may be a shelf and no true minimum.", "top_above_the_reactants_eV": {"rev-vdW-DF2": 0.37, "r²SCAN+rVV10": 0.42, "optB88-vdW": 0.35, "RPBE": 0.41, "range": "0.07 eV, 18% of their mean size (0.07 eV without RPBE)"}, "top_above_the_free_molecule_eV": {"rev-vdW-DF2": -2.91, "r²SCAN+rVV10": -3.33, "optB88-vdW": -2.87, "RPBE": -1.77, "range": "1.56 eV, 57% of their mean size (0.46 eV without RPBE)", "signs": "agree"}, "reaction_energy_eV": {"rev-vdW-DF2": -0.73, "r²SCAN+rVV10": -0.8, "optB88-vdW": -0.7, "RPBE": -0.68, "range": "0.12 eV, 16% of their mean size (0.10 eV without RPBE)", "signs": "agree"}, "rates": {"about": "By transition-state theory, at kT/h over the highest in free energy of the top and the two sides, with no tunnelling, diffusion or count of equivalent paths. Where two fragments meet, a constant is per site, and is to be multiplied by both coverages. The adsorbate's atoms vibrate harmonically on a rigid slab, with imaginary modes and those under 50 cm⁻¹ raised to that, which understates the entropy of what is loosely bound.", "°C": [200, 300, 400], "forward": {"rev-vdW-DF2_zero_point_change_to_the_top_eV": -0.05, "rev-vdW-DF2_prefactor_over_the_top_at_300_°C_per_s": "6.5e+12", "log10_rate_constant_per_s": {"rev-vdW-DF2": [9.3, 10.0, 10.4], "r²SCAN+rVV10": [8.8, 9.6, 10.1], "optB88-vdW": [9.6, 10.2, 10.6], "RPBE": [8.9, 9.7, 10.2], "range": [0.8, 0.6, 0.5], "range_without_RPBE": [0.8, 0.6, 0.5]}}, "backward": {"rev-vdW-DF2_zero_point_change_to_the_top_eV": 0.02, "rev-vdW-DF2_prefactor_over_the_top_at_300_°C_per_s": "1.4e+12", "log10_rate_constant_per_s": {"rev-vdW-DF2": [0.2, 2.3, 3.7], "r²SCAN+rVV10": [-1.0, 1.3, 2.9], "optB88-vdW": [0.9, 2.8, 4.2], "RPBE": [0.4, 2.4, 3.8], "range": [1.9, 1.5, 1.3], "range_without_RPBE": [1.9, 1.5, 1.3]}}, "from_the_gas": {"about": "Of an ideal gas that is trapped at every collision, and then either leaves or takes this step, on 15 sites a nm².", "collisions_per_site_and_s_at_10_Pa": [9100.0, 8300.0, 7700.0], "log10_chance_per_collision": {"rev-vdW-DF2": [0.0, 0.0, 0.0], "r²SCAN+rVV10": [0.0, 0.0, 0.0], "optB88-vdW": [0.0, 0.0, 0.0], "RPBE": [0.0, 0.0, 0.0], "range": [0.0, 0.0, 0.0], "range_without_RPBE": [0.0, 0.0, 0.0]}}}, "in_rev-vdW-DF2": {"apart": {"CF2CO*": "O to 1 Ru; C to 3 Ru; C to 1 Ru", "F*": "F to 3 Ru", "CFCO*": "O to 1 Ru; C to 3 Ru (×2)"}, "along_the_path": {"before": {"eV_against_the_top_on_the_structures_mesh": -0.38, "parting_C3–F5_Å": 1.41, "bonded": "O to 1 Ru; C to 3 Ru; C to 1 Ru"}, "top": {"eV_against_the_top_on_the_structures_mesh": 0.0, "parting_C3–F5_Å": 1.95, "bonded": "O to 1 Ru; C to 3 Ru; C to 1 Ru; F to 1 Ru"}, "after": {"eV_against_the_top_on_the_structures_mesh": -0.99, "parting_C3–F5_Å": 4.21, "bonded": "O to 1 Ru; C to 3 Ru (×2); F to 3 Ru"}}, "at_the_top": {"bonds_to_the_slab_Å": {"O1–Ru(s)": [2.11], "C2–Ru(s)": [2.05, 2.36, 2.37], "C3–Ru(s)": [1.95], "F5–Ru(s)": [2.07]}, "own_bonds_Å": {"O1–C2": 1.3, "C2–C3": 1.46, "C3–F4": 1.31}, "bader_charge_e": -1.1, "bader_charges_e": {"O1": -0.99, "C2": 0.47, "C3": 0.62, "F4": -0.61, "F5": -0.59}, "work_function_eV": {"clean": 5.3, "with_it": 5.67}, "d_band_centre_of_the_bonded_atoms_when_clean_eV": -1.46, "largest_move_of_a_slab_atom_Å": 0.1, "wavenumbers_cm-1": "268i 104 113 164 195 265 287 327 373 403 513 738 882 1189 1272", "structure_Å": "O1 0.00 0.00 2.07; C2 1.03 0.67 1.62; C3 1.22 2.08 1.95; F4 0.98 2.60 3.13; F5 3.16 2.30 2.06; Ru(s) -0.61 0.02 0.05; Ru(s) 2.17 0.01 0.05; Ru(s) 0.77 2.46 0.09; Ru(s) 3.49 2.40 0.02"}}, "notes": ["No barrier was sought between the gas and its adsorbed state."], "run_times": ["a search for a fragment's poses with the learned potential PET-MAD (69 atoms): 638 s on 16 vCPUs (Intel Xeon).", "a search for a step's saddles with the learned potential PET-MAD (69 atoms): 438 s on 16 vCPUs (AMD EPYC).", "rev-vdW-DF2 search for a saddle and its ends in our DFT code, with the learned potential PET-MAD choosing the steps (69 atoms): 646 s on 16 vCPUs (AMD EPYC).", "rev-vdW-DF2 relaxation of a slab in our DFT code (64 atoms): 29 s on 16 vCPUs (AMD EPYC).", "rev-vdW-DF2 single point on a slab in our DFT code, with a search for lower electronic states, 3 runs (64 to 69 atoms): 16 to 863 s each on 16 vCPUs (AMD EPYC, Intel Xeon).", "r²SCAN+rVV10 single point on a slab in our DFT code, with a search for lower electronic states, 2 runs (64 to 69 atoms): 130 to 133 s each on 16 vCPUs (AMD EPYC).", "optB88-vdW single point on a slab in our DFT code, with a search for lower electronic states, 2 runs (64 to 69 atoms): 32 to 162 s each on 16 vCPUs (AMD EPYC, Intel Xeon).", "RPBE single point on a slab in our DFT code, with a search for lower electronic states, 2 runs (64 to 69 atoms): 24 to 46 s each on 16 vCPUs (AMD EPYC).", "searches for saddles and their ends with a learned potential, and not DFT (69 atoms): 15 s on one shared H100.", "rev-vdW-DF2 force constants of an adsorbate by finite differences in our DFT code (69 atoms): 834 s on 16 vCPUs (Intel Xeon)."]}